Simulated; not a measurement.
{"formula": "Rb6Au2ICl3", "space_group": "C2/m", "property": "Mössbauer parameters", "of": {"nucleus": "197Au"}, "method": {"name": "r²SCAN+rVV10", "program": "dft", "known_error": "Those of linear gold(I) were 11 to 38% too small, and those of square-planar gold(III) up to 1.9 mm/s off, most of all where the measured one is near zero."}, "notes": ["Spin–orbit coupling is left out, which can move the gradients at and beside Au and I. In our tests it moved some heavy elements' by next to nothing, and Bi's in Bi₂Se₃ by over half.", "The line was fitted to shifts from −1.47 to +2.45 mm/s, so one outside that range may be further off.", "The remaining notes are on the crystal's structure and ground state.", "In our tests on compounds of Rh, Ir, Pd, Pt or Au with oxygen or a halogen, the gap in r²SCAN+rVV10 was typically 30 to 50% narrower than HSE06's, which may itself be too wide."], "values": {"sites": {"Au": {"isomer_shift_mm_per_s": null, "quadrupole_splitting_mm_per_s": 0.3, "Vzz_1e21_V_per_m2": 2.83, "asymmetry": 0.25, "Vzz_axis": "at 50° to its shortest bond (to Rb)"}}}, "structure": {"cell": {"a": 20.981, "b": 4.765, "c": 9.646, "beta": 104.4}, "sites": [["Rb", "4i", 0.1635, 0, 0.5925], ["Rb", "4i", 0.1743, 0, 0.0791], ["Rb", "4i", 0.4975, 0, 0.2702], ["Au", "4i", 0.332, 0, 0.6631], ["I", "2a", 0, 0, 0], ["Cl", "2c", 0, 0, 0.5], ["Cl", "4i", 0.3347, 0, 0.1672]], "relaxed_in": "r²SCAN+rVV10", "starting_structure": "a calculated one from the Alexandria database"}, "ground_state": {"method": "r²SCAN+rVV10", "program": "dft", "energy_above_hull_meV_per_atom": 52, "magnetic_order": "none"}, "notes_on_the_results": {"notes": ["The parameters are for atoms at rest. Velocities are for the γ ray of 77.3 keV. The splitting has the sign of eQVzz, for the ground level's tabulated quadrupole moment Q of +547 mb (Stone, IAEA, INDC(NDS)-0833, 2021).", "At Au the isomer shift comes out as +8.53 mm/s.", "By Löwdin's projections in the DFT code, Au's d orbitals hold 9.96 electrons, and dxy + dx²−y² − (dxz + dyz)/2 − dz² is 0.00, with z along the axis of Vzz. These counts move charge from anions to cations, so they compare only between sites with like neighbours, and to about 0.03 electron. A positive imbalance makes Vzz more positive, but uneven p orbitals, which aren't counted, often outweigh it.", "The isomer shift is against a source in Pt, from the density at the nucleus by a straight line that is fitted to the measured shifts of 12 sites. It misses those by nearly a fifth of their range, so the shift isn't given as a value."]}, "run_times": {"this_property": ["r²SCAN+rVV10 single point with electric field gradients (12 atoms, 96 k-points): 34 s on 4 vCPUs (Intel Xeon).", "r²SCAN+rVV10 single point (12 atoms, 96 k-points): 48 s on 16 vCPUs (Intel Xeon).", "Together these used 15 vCPU-minutes."]}}